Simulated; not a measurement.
{"formula": "Ca2MgIr2In3", "space_group": "Cm", "property": "electric field gradients and quadrupole couplings", "method": {"name": "r²SCAN", "program": "dft", "known_error": "These runs use's own PAW data, which differ from the ground state's."}, "notes": ["The gradients are for atoms at rest. Vzz is the tensor's principal value of largest size. A coupling is the size of eQVzz/h, for the isotope's tabulated quadrupole moment Q (Stone, IAEA, INDC(NDS)-0833, 2021). A site's number counts its element's sites in the structure's order.", "Spin–orbit coupling is left out, which can move the gradients at and beside Ir and In. In our tests it moved some heavy elements' by next to nothing, and Bi's in Bi₂Se₃ by over half."], "caution": "Some of these results are doubtful; see the notes after them.", "values": {"sites": {"Ca1": {"Vzz_1e21_V_per_m2": -3.61, "asymmetry": 0.93, "isotope": "43Ca", "quadrupole_coupling_size_MHz": 3.56, "highest_NQR_line_MHz": 0.692}, "Ca2": {"Vzz_1e21_V_per_m2": -3.71, "asymmetry": 0.9, "isotope": "43Ca", "quadrupole_coupling_size_MHz": 3.66, "highest_NQR_line_MHz": 0.716}, "Mg": {"Vzz_1e21_V_per_m2": 1.61, "asymmetry": 0.44, "isotope": "25Mg", "quadrupole_coupling_size_MHz": 7.73, "highest_NQR_line_MHz": 2.24}, "Ir1": {"Vzz_1e21_V_per_m2": 9.21, "asymmetry": 0.96, "Vzz_axis": "towards a neighbouring Ca", "isotope": "191Ir", "quadrupole_coupling_size_MHz": 182, "highest_NQR_line_MHz": 104}, "Ir2": {"Vzz_1e21_V_per_m2": -11.0, "asymmetry": 0.45, "Vzz_axis": "at 59° to its shortest bond (to Mg)", "isotope": "191Ir", "quadrupole_coupling_size_MHz": 217, "highest_NQR_line_MHz": 112}, "In1": {"Vzz_1e21_V_per_m2": 8.76, "asymmetry": 0.72, "isotope": "115In", "quadrupole_coupling_size_MHz": 164, "highest_NQR_line_MHz": 26.1}, "In2": {"Vzz_1e21_V_per_m2": 7.18, "asymmetry": 0.54, "isotope": "115In", "quadrupole_coupling_size_MHz": 134, "highest_NQR_line_MHz": 21.8}, "In3": {"Vzz_1e21_V_per_m2": -6.55, "asymmetry": 0.99, "isotope": "115In", "quadrupole_coupling_size_MHz": 122, "highest_NQR_line_MHz": 18.7}}}, "structure": {"cell": {"a": 10.466, "b": 4.254, "c": 8.011, "beta": 90.39}, "sites": [["Ca", "2a", 0, 0, 0], ["Ca", "2a", 0.1263, 0, 0.5029], ["Mg", "2a", 0.4046, 0, 0.3086], ["Ir", "2a", 0.284, 0, 0.9996], ["Ir", "2a", 0.8427, 0, 0.5043], ["In", "2a", 0.4179, 0, 0.697], ["In", "2a", 0.7116, 0, 0.8049], ["In", "2a", 0.7159, 0, 0.2023]], "relaxed_in": "r²SCAN", "starting_structure": "a calculated one from the Open Quantum Materials Database"}, "ground_state": {"method": "r²SCAN", "program": "dft", "energy_above_hull_meV_per_atom": 17, "magnetic_order": "none"}, "notes_on_the_results": {"notes": ["By Löwdin's projections in the DFT code, Ir1's d orbitals hold 8.36 electrons, and dxy + dx²−y² − (dxz + dyz)/2 − dz² is −0.14, with z along the axis of Vzz; Ir2's d orbitals hold 8.43 electrons, and dxy + dx²−y² − (dxz + dyz)/2 − dz² is +0.10, with z along the axis of Vzz. These counts move charge from anions to cations, so they compare only between sites with like neighbours, and to about 0.03 electron. A positive imbalance makes Vzz more positive, but uneven p orbitals, which aren't counted, often outweigh it.", "The gradient at Ir1 and Ir2 is less sure than the known error says.", "At Ca1, Ca2, Mg, In1, In2 and In3, a coarser mesh of k-points may change the gradient by up to a quarter, or by 0.04 × 10²¹ V/m² where it is small.", "Where the asymmetry is near 1, Vzz's sign and axis say little."]}, "run_times": {"this_property": ["r²SCAN single point with electric field gradients (8 atoms, 2,240 k-points): 2.3 min on 16 vCPUs (Intel Xeon).", "r²SCAN single point with electric field gradients on a coarser k-mesh as a check (8 atoms, 1,024 k-points): 40 s on 4 vCPUs (AMD EPYC).", "r²SCAN single point (8 atoms, 480 k-points): 24 s on 16 vCPUs (Intel Xeon).", "Together these used 45 vCPU-minutes."]}}